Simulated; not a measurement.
{"material": "amorphous Zr₈₃Ba₁₇ oxide", "family": "optical oxide films and glasses", "design": {"base": "Zr", "second": "Ba", "second_percent": 17, "third": null, "third_percent": 0, "fourth": null, "fourth_percent": 0}, "nominal_atomic_percent": {"Ba": 6.01, "O": 64.66, "Zr": 29.33}, "method": "The learned potential PET-MAD-S 1.6 cooled 6 melts of about 99 atoms (starting temperature 3700 to 4200 K) at 82 to 91 K/ps, with its pressure corrected to DFT's, to 45% of their starting temperature, and then to 300 K in a few ps. r²SCAN+rVV10 then relaxed each glass's atoms and volume at 0 K. Springs kept the hot anions from pairing. So fast a quench leaves more disorder than a real glass has, and the composition may really crystallise or unmix. VASP then calculated the cells in r²SCAN+rVV10 at one k-point, without spin. A cell counts as relaxed if no force is over 0.15 eV/Å. A learned potential proposes how the ions follow a strain or a field, and directions in which it slides are pinned. That can leave one cell's modulus a fifth too high. The moduli are Voigt's averages, an upper bound. Neighbours are counted within 1.32 times the cation's usual distance to its three nearest anions, and their means are over the cations. The mean bond length averages each kind of bond's median. The formation energy is from the elements' crystals and molecules, whose runs had their own cutoff and k-meshes, with no correction. The electrons' responses are plain r²SCAN's. The spectrum is of independent electrons on a finer mesh, with the empty bands raised by HSE06's shift. Tauc's line is fitted where α is 30,000 to 200,000 per cm, and no gap is given where it ends well below the cells' lowest transitions. The index is at 633 nm, from ε∞ in a finite field, with that spectrum's dispersion.", "check_against_measurements": {"summary": "Against measurements on dense films and bulk glasses of oxides and oxynitrides, this method's mean error, and its root-mean-square error in a change, were: density 1% low and 5% (45 cases); Young's modulus 18% low and 21% (29 cases); index 1% high and 3% (34 cases); dielectric constant κ 3% low and 37% (76 cases); Tauc gap 13% low and 23% (31 cases, and 1 with no value). Over amorphous materials of all sorts, they were 1% high and 2% for 50 bond lengths, and 1% high and 13% for 53 coordination numbers. No formation energy or thermal conductivity was compared.", "properties": {"density": {"bar": "met", "least_change_taken_as_resolved": "12%"}, "Young's modulus": {"bar": "missed, with an error in a change of 21% (23% among films), against a bar of 11% and 64% for predicting no change", "least_change_taken_as_resolved": "26%"}, "refractive index": {"bar": "missed, with an error in a change of 4.1% among films, against a bar of 3.5% and 19% for predicting no change", "least_change_taken_as_resolved": "7%"}, "dielectric constant κ": {"bar": "missed, with an error in a change of 37% (45% among films), against a bar of 15% and 90% for predicting no change", "least_change_taken_as_resolved": "57%"}, "Tauc gap": {"bar": "missed, with an error in a change of 23%, against a bar of 9% and 39% for predicting no change", "least_change_taken_as_resolved": "26%"}, "mean bond length": {"bar": "missed, with an error in a change of 2.7% among films, against a bar of 2% and 22% for predicting no change", "least_change_taken_as_resolved": "4%"}, "mean coordination number": {"bar": "missed, with an error in a change of 13% (15% among films), against a bar of 10% and 69% for predicting no change", "least_change_taken_as_resolved": "17%"}}}, "known_limit": "In the comparison with measurements, five of nine films with much La or Zr had a calculated κ of 1.6 to 1.8 times the measured one, though two of LaLuO₃ had a third too little. So a rise in κ that comes from adding either may not be real.", "density_g_per_cm3": {"mean": 5.347, "standard_error": 0.052, "cells": 6}, "youngs_modulus_gpa": {"mean": 108.058, "standard_error": 3.905, "cells": 6}, "refractive_index": {"mean": 2.083, "standard_error": 0.016, "cells": 4}, "static_dielectric_constant": {"mean": 20.937, "standard_error": 1.146, "cells": 4}, "tauc_gap_ev": {"mean": 5.172, "standard_error": 0.081, "cells": 4}, "mean_coordination": {"mean": 6.467, "standard_error": 0.065, "cells": 6}, "mean_bond_length_angstrom": {"mean": 2.262, "standard_error": 0.008, "cells": 6}, "formation_energy_ev_per_atom": {"mean": -3.611, "standard_error": 0.007, "cells": 6}, "reuss_lower_bound_on_youngs_modulus_gpa": 98.732, "neighbours": {"Ba": {"O": {"number": 8.028, "median_distance_angstrom": 2.8}}, "O": {"Ba": {"number": 0.753, "median_distance_angstrom": 2.8}, "Zr": {"number": 2.784, "median_distance_angstrom": 2.117}}, "Zr": {"O": {"number": 6.144, "median_distance_angstrom": 2.117}}}, "spectrum": {"note": "Near and below the gap it includes the defect states that so fast a quench leaves.", "photon_energy_ev": [4.2, 4.7, 5.2, 5.7, 6.2, 6.7, 7.2, 7.7, 8.2], "epsilon_2": [0.0, 0.001, 0.036, 0.466, 1.725, 3.45, 4.88, 5.361, 5.449]}, "notes_on_the_results": {"remarks": ["HSE06's highest filled and lowest empty levels at Γ, which may be a defect's, lie 5.12, 4.75, 5.23, 4.84 eV apart in the cells. It puts the six levels on each side of the gap 1.10 eV further apart, on average, than r²SCAN does.", "Tauc's line is fitted to the cells' mean r²SCAN spectrum of independent electrons, raised by that much, where α is 30,000 to 200,000 cm⁻¹. α first reaches 10,000 cm⁻¹ at 5.35 eV and 100,000 cm⁻¹ at 5.90 eV.", "The cells' own indices are 2.046, 2.074, 2.090, 2.122, and those cells' mean density is 5.317 g/cm³."]}, "run_times": ["melt and quench on the learned potential PET-MAD-S 1.6 (with VASP's single points, to correct its pressure), 6 runs (99 atoms): 5,586 to 9,269 s each on 4 vCPUs (AMD EPYC).", "r²SCAN+rVV10 relaxation in VASP, 6 runs (99 atoms): 263 to 532 s each on 16 vCPUs (AMD EPYC, Intel Xeon).", "r²SCAN response to a field in VASP, 4 runs (99 atoms): 1,994 to 2,758 s each on 16 vCPUs (AMD EPYC).", "r²SCAN+rVV10 force constants in VASP, 4 runs (99 atoms): 642 to 889 s each on 16 vCPUs (AMD EPYC, Intel Xeon).", "r²SCAN+rVV10 elastic constants in VASP, 6 runs (99 atoms): 854 to 1,767 s each on 16 vCPUs (AMD EPYC, Intel Xeon).", "HSE06 levels in VASP, 4 runs (99 atoms): 313 to 685 s each on 16 vCPUs (AMD EPYC).", "r²SCAN optical spectrum in VASP, 4 runs (99 atoms): 670 to 1,526 s each on 16 vCPUs (AMD EPYC, Intel Xeon)."]}